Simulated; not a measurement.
{"material": "Ga on InAs(001)", "family": "semiconductors under one contact", "design": {"semiconductor": "InAs", "face": "(001)", "contact": "Ga"}, "name": "Ga on InAs(001)", "semiconductor": "InAs", "semiconductor_face": "(001)", "contact": "Ga", "contact_structure": "α-gallium", "contact_space_group": "Cmce", "spin": "none, so any magnetic order is left out", "terminating_element": null, "segregated_element": null, "method": "Periodic cells of alternating semiconductor and contact, each with two interfaces and its own orientation of the contact, which takes the strain. The learned potential PET-MAD chose each cell's endings and arrangement. Our DFT code then relaxed all but the semiconductor's middle in r²SCAN (PAW, 480 eV). A barrier joins r²SCAN's Fermi level to the bulk's HSE06 band edges through the electrostatic potential in that middle, with spin–orbit coupling in the valence edge. It and the interface energy are means of the cell's two interfaces. The interface energy is against the bulk semiconductor and the strained contact, whose strain energy is the learned potential's, at the chemical potentials given, which are in the middle of any range that is left free, and against the pure element for any added atoms. That with no reservoir has each cell at the potentials that favour it least, of those that the two crystals allow. A relaxation has settled once its forces are under 0.12 eV/Å and the next step promises under 0.03 eV, or once they are under 0.35 eV/Å and two steps have gained under 0.03 eV.", "check_against_measurements": {"summary": "The calculated electron barriers were compared with 84 published values, for cleanly laid metals and a few silicides on 16 semiconductors, and their difference between two semiconductors under one contact was 0.42 eV off (root mean square), or 0.38 eV without two partly finished cases. Diamond, SiC, GaN and ZnO were then set aside, as their barriers had been 0.6 to 1.2 eV off in separate checks of changing the contact, and on the other eleven it was 0.30 eV off, against 0.58 eV for predicting none, with barriers that were 0.16 eV too low on average, and nearly 0.4 eV on ZnS, ZnTe and CdTe. The difference between two contacts on one III–V crystal was worse than predicting none, and so was that between two nitrides or other such compounds on Si or Ge. On Ge, counting a later comparison, six of the seven contacts that were calculated under 0.35 eV measure 0.49 to 0.60. The ordered alloys, InAs, GaSb, AlSb, AlP, BP, BAs, BeTe, CdSe, the polar faces of CdS, compound contacts on any of these but Si and Ge, hole barriers, interface energies and the effect of changing the face are unchecked.", "properties": {"electron barrier": {"bar": "missed, with an error in a change of 0.42 eV, against a bar of 0.40 and 1.50 for predicting no change, once two partly finished cases are counted", "least_change_taken_as_resolved": "0.45 eV"}}, "failed": {"a barrier's change between two contacts on one III–V crystal": "an error in a change of 0.22 eV, against a bar of 0.40 and 0.17 for predicting no change", "a barrier's change between two nitrides or other such compounds on Si or Ge": "an error in a change of 0.36 eV, against a bar of 0.40 and 0.26 for predicting no change"}}, "notes": ["arsenic's chemical potential is against its layers as r²SCAN relaxed them, which lie much further apart than in grey arsenic", "every interface is clean and at 0 K; the search lets the outer 3 to 4 Å of each crystal mix, which for a reactive metal can take up most or all of the contact, as that may be only 11 Å thick", "the search is short and can miss the lowest arrangement, and the barriers have no image lowering or band bending", "the k-mesh is shifted to leave out the zone's centre, so states at a band's very edge aren't sampled; a negative barrier means that the Fermi level lies in the band, and its size is rough", "VASP supplied the band edges' small steps from the k-mesh to the true extrema, and the spin–orbit shift"], "caution": "Some of these results are doubtful; see the notes after them.", "electron_barrier_eV": -0.31, "hole_barrier_eV": 0.56, "hse06_band_gap_eV": 0.25, "interface_energy_J_per_m2": 0.36, "interface_energy_with_no_reservoir_J_per_m2": 0.59, "values_are": "means over the cells", "cells_without_a_result": 0, "barrier_standard_error_eV": 0.08, "barrier_standard_error_is": "from the 0.14 eV by which such a contact's cells usually scatter", "chemical_potentials_against_the_elements_eV": {"In": -0.39, "As": -0.39, "Ga": 0.0}, "cells": [{"contact_face": "(110)", "contact_strains_percent": [-2.0, -4.5], "area_angstrom2": 37.3, "formula": "As16Ga26In14", "electron_barrier_eV": -0.28, "hole_barrier_eV": 0.53, "interface_energy_J_per_m2": 0.26, "k_mesh": [4, 4, 1], "largest_force_eV_per_angstrom": 0.07, "relaxation_settled": true, "thickest_mixed_layer_angstrom": 0.0, "contact_atoms": 26, "contact_atoms_over_3.6_angstrom_from_the_semiconductors": 20, "structure_from_the_learned_potential": {"lattice_angstrom": [[4.319, 4.319, 0.0], [-4.319, 4.319, 0.0], [2.874, 0.011, 36.473]], "species": ["Ga", "Ga", "Ga", "Ga", "Ga", "Ga", "Ga", "Ga", "As", "As", "In", "In", "As", "As", "In", "In", "As", "As", "In", "In", "As", "As", "In", "In", "As", "As", "In", "In", "As", "As", "In", "In", "As", "As", "In", "In", "As", "As", "Ga", "Ga", "Ga", "Ga", "Ga", "Ga", "Ga", "Ga", "Ga", "Ga", "Ga", "Ga", "Ga", "Ga", "Ga", "Ga", "Ga", "Ga"], "cartesian_positions_angstrom": [[3.204, 4.511, -14.509], [-1.115, 4.511, -14.509], [1.187, 3.843, -13.266], [-3.132, 3.843, -13.266], [0.007, 1.668, -12.582], [0.007, 5.987, -12.582], [-2.032, 2.184, -11.311], [-2.031, 6.503, -11.311], [2.145, 4.33, -9.954], [-2.174, 4.33, -9.954], [4.305, 4.308, -8.395], [-0.014, 4.308, -8.395], [0.0, 2.15, -6.881], [0.0, 6.469, -6.88], [-2.16, 2.16, -5.344], [2.16, 2.16, -5.344], [-2.16, 4.319, -3.818], [2.16, 4.319, -3.818], [4.319, 4.319, -2.29], [0.0, 4.319, -2.29], [0.0, 2.16, -0.764], [0.0, 6.478, -0.764], [-2.16, 2.16, 0.764], [2.16, 2.16, 0.764], [-2.16, 4.319, 2.29], [2.16, 4.319, 2.29], [4.319, 4.319, 3.818], [0.0, 4.319, 3.818], [0.0, 2.16, 5.344], [0.0, 6.478, 5.344], [2.159, 6.485, 6.863], [-2.16, 6.485, 6.863], [-2.161, 4.325, 8.4], [2.159, 4.325, 8.399], [-0.002, 0.012, 9.914], [-0.002, 4.33, 9.913], [0.006, 2.17, 11.47], [0.006, 6.488, 11.469], [-2.139, 2.183, 12.753], [2.18, 2.184, 12.753], [1.908, 4.329, 14.068], [-2.412, 4.33, 14.068], [4.184, 4.299, 15.473], [-0.135, 4.299, 15.473], [-1.694, 6.431, 15.609], [-1.695, 2.112, 15.608], [0.683, 2.307, 17.153], [0.683, 6.626, 17.154], [3.929, 4.483, 18.104], [-0.39, 4.483, 18.104], [1.906, 3.794, 19.262], [-2.413, 3.794, 19.262], [0.68, 1.667, 19.958], [0.68, 5.985, 19.958], [-1.316, 2.366, 21.217], [-1.316, 6.684, 21.217]]}, "structure_relaxed_in_r2scan": {"lattice_angstrom": [[4.319, 4.319, 0.0], [-4.319, 4.319, 0.0], [2.676, 0.034, 36.376]], "species": ["Ga", "Ga", "Ga", "Ga", "Ga", "Ga", "Ga", "Ga", "As", "As", "In", "In", "As", "As", "In", "In", "As", "As", "In", "In", "As", "As", "In", "In", "As", "As", "In", "In", "As", "As", "In", "In", "As", "As", "In", "In", "As", "As", "Ga", "Ga", "Ga", "Ga", "Ga", "Ga", "Ga", "Ga", "Ga", "Ga", "Ga", "Ga", "Ga", "Ga", "Ga", "Ga", "Ga", "Ga"], "cartesian_positions_angstrom": [[3.248, 4.498, -14.476], [-1.071, 4.498, -14.476], [1.26, 3.84, -13.195], [-3.059, 3.84, -13.195], [0.011, 1.666, -12.626], [0.011, 5.985, -12.626], [-1.991, 2.181, -11.31], [-1.991, 6.5, -11.31], [2.095, 4.337, -9.96], [-2.224, 4.337, -9.96], [4.265, 4.316, -8.402], [-0.054, 4.316, -8.402], [-0.009, 2.157, -6.878], [-0.009, 6.476, -6.878], [-2.16, 2.16, -5.344], [2.16, 2.16, -5.344], [-2.16, 4.319, -3.818], [2.16, 4.319, -3.818], [4.319, 4.319, -2.29], [0.0, 4.319, -2.29], [0.0, 2.16, -0.764], [0.0, 6.478, -0.764], [-2.16, 2.16, 0.764], [2.16, 2.16, 0.764], [-2.16, 4.319, 2.29], [2.16, 4.319, 2.29], [4.319, 4.319, 3.818], [0.0, 4.319, 3.818], [0.0, 2.16, 5.344], [0.0, 6.478, 5.344], [2.162, 6.48, 6.877], [-2.157, 6.48, 6.877], [-2.145, 4.321, 8.408], [2.174, 4.321, 8.408], [0.017, -0.001, 9.943], [0.018, 4.318, 9.942], [0.05, 2.157, 11.501], [0.05, 6.476, 11.501], [-2.092, 2.196, 12.787], [2.227, 2.196, 12.787], [1.932, 4.333, 14.13], [-2.387, 4.333, 14.13], [4.224, 4.297, 15.487], [-0.095, 4.296, 15.486], [-1.631, 6.423, 15.608], [-1.631, 2.105, 15.607], [0.747, 2.312, 17.09], [0.747, 6.631, 17.09], [3.889, 4.47, 18.056], [-0.43, 4.47, 18.056], [1.886, 3.795, 19.241], [-2.433, 3.795, 19.241], [0.546, 1.672, 19.827], [0.546, 5.99, 19.827], [-1.412, 2.376, 21.142], [-1.412, 6.695, 21.142]]}}, {"contact_face": "(010)", "contact_strains_percent": [-3.3, -4.5], "area_angstrom2": 37.3, "formula": "As18Ga31In14", "electron_barrier_eV": -0.35, "hole_barrier_eV": 0.6, "interface_energy_J_per_m2": 0.38, "rough_electron_barriers_at_the_semiconductors_upper_and_lower_faces_from_the_field_in_its_middle_eV": [-0.2, -0.5], "k_mesh": [4, 4, 1], "largest_force_eV_per_angstrom": 0.149, "relaxation_settled": true, "thickest_mixed_layer_angstrom": 1.5, "contact_atoms": 31, "contact_atoms_over_3.6_angstrom_from_the_semiconductors": 20, "structure_from_the_learned_potential": {"lattice_angstrom": [[4.319, 4.319, 0.0], [-4.319, 4.319, 0.0], [0.107, 4.331, 40.139]], "species": ["Ga", "Ga", "Ga", "Ga", "Ga", "Ga", "As", "Ga", "Ga", "As", "As", "In", "In", "As", "As", "In", "In", "As", "As", "In", "In", "As", "As", "In", "In", "As", "As", "In", "In", "As", "As", "In", "In", "As", "As", "In", "In", "As", "As", "Ga", "Ga", "Ga", "As", "Ga", "Ga", "Ga", "Ga", "Ga", "Ga", "Ga", "Ga", "Ga", "Ga", "Ga", "Ga", "Ga", "Ga", "Ga", "Ga", "Ga", "Ga", "Ga", "Ga"], "cartesian_positions_angstrom": [[1.479, 5.231, -14.878], [-2.944, 3.471, -14.617], [-2.324, 6.151, -14.258], [-0.597, 4.126, -13.982], [3.49, 4.345, -13.847], [-0.002, 6.418, -12.748], [0.005, 2.124, -12.624], [-2.134, 6.494, -11.238], [2.027, 6.456, -11.244], [-2.152, 4.309, -9.969], [2.17, 4.317, -9.934], [-0.003, 4.308, -8.391], [-4.3, 4.317, -8.39], [0.001, 2.154, -6.88], [0.002, 6.472, -6.886], [-2.16, 2.16, -5.344], [2.16, 2.16, -5.344], [-2.16, 4.319, -3.818], [2.16, 4.319, -3.818], [4.319, 4.319, -2.29], [0.0, 4.319, -2.29], [0.0, 2.16, -0.764], [0.0, 6.478, -0.764], [-2.16, 2.16, 0.764], [2.16, 2.16, 0.764], [-2.16, 4.319, 2.29], [2.16, 4.319, 2.29], [4.319, 4.319, 3.818], [0.0, 4.319, 3.818], [0.0, 2.16, 5.344], [0.0, 6.478, 5.344], [2.156, 6.476, 6.864], [-2.158, 6.492, 6.866], [-2.161, 4.323, 8.385], [2.16, 4.326, 8.406], [-0.013, 4.309, 9.916], [0.011, 0.028, 9.92], [-0.015, 6.486, 11.426], [-0.004, 2.17, 11.494], [2.096, 6.465, 12.749], [2.2, 2.229, 12.788], [-2.167, 4.3, 14.031], [2.152, 4.358, 14.151], [-0.088, 1.017, 15.26], [0.074, 3.57, 15.392], [-1.114, 5.979, 15.57], [0.983, 7.257, 15.798], [2.266, 6.129, 17.688], [-2.128, 6.083, 17.859], [0.024, 0.203, 17.793], [0.103, 4.51, 17.805], [2.239, 3.941, 19.345], [-2.086, 3.901, 19.358], [0.081, 6.65, 19.414], [0.061, 2.341, 19.372], [0.072, 6.086, 21.866], [0.027, 1.773, 21.797], [2.227, 4.582, 21.76], [-2.144, 4.491, 21.789], [0.017, 3.98, 23.393], [0.071, 8.245, 23.444], [2.184, 2.415, 23.201], [-2.068, 2.376, 23.406]]}, "structure_relaxed_in_r2scan": {"lattice_angstrom": [[4.319, 4.319, 0.0], [-4.319, 4.319, 0.0], [0.333, 4.317, 40.258]], "species": ["Ga", "Ga", "Ga", "Ga", "Ga", "Ga", "As", "Ga", "Ga", "As", "As", "In", "In", "As", "As", "In", "In", "As", "As", "In", "In", "As", "As", "In", "In", "As", "As", "In", "In", "As", "As", "In", "In", "As", "As", "In", "In", "As", "As", "Ga", "Ga", "Ga", "As", "Ga", "Ga", "Ga", "Ga", "Ga", "Ga", "Ga", "Ga", "Ga", "Ga", "Ga", "Ga", "Ga", "Ga", "Ga", "Ga", "Ga", "Ga", "Ga", "Ga"], "cartesian_positions_angstrom": [[1.425, 5.251, -14.84], [-2.934, 3.428, -14.661], [-2.264, 6.274, -14.318], [-0.659, 4.123, -13.994], [3.517, 4.39, -13.941], [0.012, 6.425, -12.751], [0.059, 2.126, -12.674], [-2.08, 6.484, -11.201], [2.066, 6.445, -11.266], [-2.155, 4.288, -9.943], [2.168, 4.322, -9.907], [-0.007, 4.307, -8.38], [-4.307, 4.31, -8.374], [0.002, 2.151, -6.867], [0.001, 6.468, -6.867], [-2.16, 2.16, -5.344], [2.16, 2.16, -5.344], [-2.16, 4.319, -3.818], [2.16, 4.319, -3.818], [4.319, 4.319, -2.29], [0.0, 4.319, -2.29], [0.0, 2.16, -0.764], [0.0, 6.478, -0.764], [-2.16, 2.16, 0.764], [2.16, 2.16, 0.764], [-2.16, 4.319, 2.29], [2.16, 4.319, 2.29], [4.319, 4.319, 3.818], [0.0, 4.319, 3.818], [0.0, 2.16, 5.344], [0.0, 6.478, 5.344], [2.157, 6.469, 6.864], [-2.158, 6.487, 6.865], [-2.163, 4.318, 8.361], [2.157, 4.319, 8.396], [-0.021, 4.3, 9.9], [0.014, 0.012, 9.903], [-0.005, 6.474, 11.411], [-0.008, 2.157, 11.466], [2.113, 6.442, 12.746], [2.19, 2.206, 12.726], [-2.159, 4.323, 14.001], [2.157, 4.315, 14.145], [-0.081, 0.981, 15.268], [0.044, 3.553, 15.32], [-1.144, 6.002, 15.556], [1.032, 7.218, 15.689], [2.229, 6.22, 17.694], [-2.137, 6.198, 17.864], [0.008, 0.14, 17.785], [0.085, 4.399, 17.768], [2.202, 4.043, 19.357], [-2.142, 4.02, 19.341], [0.074, 6.544, 19.431], [-0.0, 2.28, 19.388], [0.041, 6.161, 21.952], [-0.008, 1.84, 21.842], [2.201, 4.544, 21.83], [-2.168, 4.437, 21.816], [0.09, 4.062, 23.518], [0.144, 8.337, 23.536], [2.16, 2.363, 23.227], [-2.027, 2.378, 23.428]]}}, {"contact_face": "(110)", "contact_strains_percent": [-2.0, -4.5], "area_angstrom2": 93.3, "formula": "As46Ga80In40", "electron_barrier_eV": -0.29, "hole_barrier_eV": 0.54, "interface_energy_J_per_m2": 0.44, "k_mesh": [4, 4, 1], "largest_force_eV_per_angstrom": 0.046, "relaxation_settled": true, "thickest_mixed_layer_angstrom": 1.5, "contact_atoms": 80, "contact_atoms_over_3.6_angstrom_from_the_semiconductors": 66, "structure_from_the_learned_potential": {"lattice_angstrom": [[4.319, 8.638, 0.0], [-8.638, 4.319, 0.0], [3.035, -3.08, 43.056]], "species": ["Ga", "Ga", "Ga", "Ga", "Ga", "Ga", "Ga", "Ga", "Ga", "Ga", "Ga", "Ga", "Ga", "Ga", "Ga", "Ga", "Ga", "Ga", "Ga", "Ga", "Ga", "As", "As", "As", "As", "As", "In", "In", "In", "In", "In", "As", "As", "As", "As", "As", "In", "In", "In", "In", "In", "As", "As", "As", "As", "As", "In", "In", "In", "In", "In", "As", "As", "As", "As", "As", "In", "In", "In", "In", "In", "As", "As", "As", "As", "As", "In", "In", "In", "In", "In", "As", "As", "As", "As", "As", "In", "In", "In", "In", "In", "As", "As", "As", "As", "As", "In", "In", "In", "In", "In", "As", "As", "As", "As", "As", "In", "In", "In", "In", "In", "As", "As", "As", "As", "As", "Ga", "Ga", "Ga", "Ga", "Ga", "Ga", "As", "Ga", "Ga", "Ga", "Ga", "Ga", "Ga", "Ga", "Ga", "Ga", "Ga", "Ga", "Ga", "Ga", "Ga", "Ga", "Ga", "Ga", "Ga", "Ga", "Ga", "Ga", "Ga", "Ga", "Ga", "Ga", "Ga", "Ga", "Ga", "Ga", "Ga", "Ga", "Ga", "Ga", "Ga", "Ga", "Ga", "Ga", "Ga", "Ga", "Ga", "Ga", "Ga", "Ga", "Ga", "Ga", "Ga", "Ga", "Ga", "Ga", "Ga", "Ga", "Ga", "Ga"], "cartesian_positions_angstrom": [[-2.62, 8.701, -18.081], [3.818, 5.441, -16.873], [2.402, 9.037, -18.155], [-6.219, 6.292, -17.379], [-3.309, 2.331, -17.19], [0.042, 3.56, -17.299], [-1.505, 6.522, -17.106], [-8.341, 3.501, -17.124], [1.177, 5.945, -17.099], [-1.559, 10.881, -16.714], [-2.156, 4.241, -15.774], [-6.426, 4.501, -15.667], [-6.478, 8.223, -15.624], [2.253, 8.728, -15.643], [-2.139, 8.572, -15.513], [0.052, 9.876, -14.924], [0.121, 7.296, -15.119], [-0.023, 3.889, -14.336], [-4.268, 4.625, -14.401], [-4.291, 8.704, -14.306], [4.393, 8.599, -14.331], [-4.307, 2.588, -12.938], [-0.016, 1.945, -12.884], [-4.323, 10.812, -13.018], [0.009, 6.027, -13.059], [-4.338, 6.625, -12.974], [-2.173, 10.831, -11.455], [-2.187, 2.157, -11.396], [2.146, 6.421, -11.493], [-2.14, 6.462, -11.499], [-6.472, 6.47, -11.387], [2.115, 8.587, -9.961], [-2.118, 8.634, -9.985], [-6.477, 4.31, -9.886], [-2.153, 4.337, -9.912], [2.166, 4.319, -9.902], [-4.281, 8.635, -8.42], [4.283, 8.626, -8.407], [-0.007, 8.629, -8.392], [-4.31, 4.318, -8.37], [0.002, 4.322, -8.375], [0.003, 10.786, -6.872], [-4.313, 6.489, -6.877], [-4.317, 10.787, -6.885], [-0.006, 2.146, -6.88], [-0.002, 6.48, -6.865], [2.16, 6.478, -5.344], [-2.16, 2.16, -5.344], [-2.16, 6.478, -5.344], [-2.16, 10.797, -5.344], [-6.478, 6.478, -5.344], [2.16, 8.638, -3.818], [-2.16, 4.319, -3.818], [-2.16, 8.638, -3.818], [-6.478, 4.319, -3.818], [2.16, 4.319, -3.818], [-4.319, 8.638, -2.29], [0.0, 0.0, -2.29], [0.0, 4.319, -2.29], [0.0, 8.638, -2.29], [-4.319, 4.319, -2.29], [-4.319, 10.797, -0.764], [0.0, 2.16, -0.764], [0.0, 6.478, -0.764], [-4.319, 2.16, -0.764], [-4.319, 6.478, -0.764], [-2.16, 6.478, 0.764], [-2.16, 10.797, 0.764], [-6.478, 6.478, 0.764], [2.16, 6.478, 0.764], [-2.16, 2.16, 0.764], [-2.16, 8.638, 2.29], [-6.478, 4.319, 2.29], [2.16, 4.319, 2.29], [2.16, 8.638, 2.29], [-2.16, 4.319, 2.29], [0.0, 4.319, 3.818], [0.0, 8.638, 3.818], [-4.319, 4.319, 3.818], [-4.319, 8.638, 3.818], [4.319, 8.638, 3.818], [0.0, 6.478, 5.344], [-4.319, 2.16, 5.344], [-4.319, 6.478, 5.344], [-4.319, 10.797, 5.344], [0.0, 2.16, 5.344], [-6.48, 6.466, 6.84], [2.152, 6.538, 6.877], [-2.159, 2.175, 6.859], [-2.152, 6.431, 6.887], [-2.161, 10.815, 6.838], [2.095, 4.319, 8.326], [-2.122, 8.652, 8.341], [-6.486, 4.317, 8.392], [2.175, 8.709, 8.453], [-2.158, 4.263, 8.475], [-4.344, 8.653, 9.723], [-4.362, 4.276, 9.952], [-0.015, 8.696, 9.934], [0.033, 4.232, 9.98], [0.033, 0.056, 9.968], [-4.19, 6.544, 11.286], [-4.494, 10.75, 11.316], [0.005, 6.484, 11.372], [-0.368, 10.801, 11.585], [0.429, 2.123, 11.638], [-2.122, 6.536, 12.589], [2.091, 6.507, 12.668], [-2.548, 10.691, 12.762], [-6.029, 6.692, 12.9], [-3.564, 2.319, 13.784], [-0.836, 2.174, 13.744], [-2.363, 8.535, 14.043], [-2.243, 4.49, 13.889], [2.093, 8.664, 13.898], [-6.27, 8.809, 14.254], [-4.722, 5.125, 14.788], [-2.747, 12.385, 14.615], [1.355, 6.599, 15.517], [-0.228, 8.837, 15.239], [-7.762, 5.951, 15.832], [-0.06, 4.107, 15.344], [-4.207, 8.767, 15.778], [-2.222, 5.583, 16.216], [-5.089, 2.725, 16.004], [3.672, 7.677, 15.9], [-1.354, 1.001, 17.33], [-3.828, 4.107, 17.606], [-6.453, 7.843, 16.993], [-0.5, 7.024, 17.306], [-3.049, 10.581, 17.084], [-1.314, 3.506, 17.628], [-4.181, 6.804, 17.747], [1.804, 5.844, 18.077], [-0.716, 9.495, 17.932], [-7.686, 4.339, 18.147], [0.331, 3.965, 19.374], [-2.288, 7.536, 19.238], [-4.789, 10.983, 19.192], [-3.011, 1.592, 19.173], [-5.572, 4.958, 19.291], [0.065, 6.47, 19.988], [-2.46, 10.025, 19.931], [-0.832, 0.475, 20.075], [-3.377, 3.84, 20.242], [-6.016, 7.309, 19.914], [0.386, 2.208, 21.345], [-2.196, 5.74, 21.192], [-4.775, 9.092, 21.058], [1.177, 8.345, 21.162], [-5.721, 3.194, 21.3], [-0.197, 4.544, 22.133], [-2.56, 8.159, 21.986], [3.452, 7.2, 21.915], [-3.48, 2.08, 22.161], [-6.13, 5.638, 22.333], [2.023, 5.098, 22.999], [-0.493, 8.683, 23.229], [-3.189, 12.226, 23.207], [-1.437, 2.468, 23.525], [-3.904, 6.124, 23.251], [1.78, 7.599, 23.849], [-5.193, 2.554, 24.167], [0.588, 1.424, 24.586], [-1.947, 4.931, 24.179], [-4.477, 8.532, 23.794]]}, "structure_relaxed_in_r2scan": {"lattice_angstrom": [[4.319, 8.638, 0.0], [-8.638, 4.319, 0.0], [3.223, -2.957, 43.11]], "species": ["Ga", "Ga", "Ga", "Ga", "Ga", "Ga", "Ga", "Ga", "Ga", "Ga", "Ga", "Ga", "Ga", "Ga", "Ga", "Ga", "Ga", "Ga", "Ga", "Ga", "Ga", "As", "As", "As", "As", "As", "In", "In", "In", "In", "In", "As", "As", "As", "As", "As", "In", "In", "In", "In", "In", "As", "As", "As", "As", "As", "In", "In", "In", "In", "In", "As", "As", "As", "As", "As", "In", "In", "In", "In", "In", "As", "As", "As", "As", "As", "In", "In", "In", "In", "In", "As", "As", "As", "As", "As", "In", "In", "In", "In", "In", "As", "As", "As", "As", "As", "In", "In", "In", "In", "In", "As", "As", "As", "As", "As", "In", "In", "In", "In", "In", "As", "As", "As", "As", "As", "Ga", "Ga", "Ga", "Ga", "Ga", "Ga", "As", "Ga", "Ga", "Ga", "Ga", "Ga", "Ga", "Ga", "Ga", "Ga", "Ga", "Ga", "Ga", "Ga", "Ga", "Ga", "Ga", "Ga", "Ga", "Ga", "Ga", "Ga", "Ga", "Ga", "Ga", "Ga", "Ga", "Ga", "Ga", "Ga", "Ga", "Ga", "Ga", "Ga", "Ga", "Ga", "Ga", "Ga", "Ga", "Ga", "Ga", "Ga", "Ga", "Ga", "Ga", "Ga", "Ga", "Ga", "Ga", "Ga", "Ga", "Ga", "Ga", "Ga"], "cartesian_positions_angstrom": [[-2.599, 8.583, -18.107], [3.899, 5.368, -16.926], [2.343, 8.834, -18.127], [-6.33, 6.274, -17.448], [-3.064, 2.241, -17.011], [0.11, 3.673, -17.698], [-1.371, 6.506, -17.192], [-8.292, 3.422, -17.119], [1.346, 6.222, -16.938], [-1.376, 10.934, -16.834], [-2.052, 4.285, -15.772], [-6.412, 4.485, -15.71], [-6.545, 8.248, -15.72], [2.235, 8.731, -15.582], [-2.183, 8.659, -15.58], [-0.002, 9.882, -14.889], [0.003, 7.324, -15.036], [0.008, 3.946, -14.328], [-4.212, 4.652, -14.44], [-4.34, 8.682, -14.347], [4.414, 8.585, -14.352], [-4.33, 2.633, -12.928], [-0.016, 1.958, -12.911], [-4.34, 10.792, -13.032], [-0.001, 6.044, -12.98], [-4.351, 6.631, -12.977], [-2.199, 10.831, -11.474], [-2.186, 2.163, -11.429], [2.163, 6.447, -11.479], [-2.166, 6.467, -11.483], [-6.488, 6.475, -11.407], [2.116, 8.613, -9.947], [-2.131, 8.644, -9.971], [-6.488, 4.314, -9.892], [-2.163, 4.33, -9.909], [2.158, 4.324, -9.902], [-4.295, 8.635, -8.418], [4.287, 8.637, -8.407], [-0.013, 8.632, -8.393], [-4.321, 4.312, -8.38], [-0.004, 4.326, -8.383], [0.0, 10.788, -6.865], [-4.315, 6.484, -6.874], [-4.319, 10.793, -6.88], [-0.007, 2.156, -6.873], [-0.003, 6.482, -6.861], [2.16, 6.478, -5.344], [-2.16, 2.16, -5.344], [-2.16, 6.478, -5.344], [-2.16, 10.797, -5.344], [-6.478, 6.478, -5.344], [2.16, 8.638, -3.818], [-2.16, 4.319, -3.818], [-2.16, 8.638, -3.818], [-6.478, 4.319, -3.818], [2.16, 4.319, -3.818], [-4.319, 8.638, -2.29], [0.0, 0.0, -2.29], [0.0, 4.319, -2.29], [0.0, 8.638, -2.29], [-4.319, 4.319, -2.29], [-4.319, 10.797, -0.764], [0.0, 2.16, -0.764], [0.0, 6.478, -0.764], [-4.319, 2.16, -0.764], [-4.319, 6.478, -0.764], [-2.16, 6.478, 0.764], [-2.16, 10.797, 0.764], [-6.478, 6.478, 0.764], [2.16, 6.478, 0.764], [-2.16, 2.16, 0.764], [-2.16, 8.638, 2.29], [-6.478, 4.319, 2.29], [2.16, 4.319, 2.29], [2.16, 8.638, 2.29], [-2.16, 4.319, 2.29], [0.0, 4.319, 3.818], [0.0, 8.638, 3.818], [-4.319, 4.319, 3.818], [-4.319, 8.638, 3.818], [4.319, 8.638, 3.818], [0.0, 6.478, 5.344], [-4.319, 2.16, 5.344], [-4.319, 6.478, 5.344], [-4.319, 10.797, 5.344], [0.0, 2.16, 5.344], [-6.48, 6.458, 6.851], [2.151, 6.534, 6.882], [-2.157, 2.172, 6.869], [-2.153, 6.431, 6.898], [-2.157, 10.811, 6.849], [2.084, 4.318, 8.318], [-2.112, 8.651, 8.345], [-6.487, 4.312, 8.398], [2.172, 8.7, 8.446], [-2.157, 4.263, 8.478], [-4.349, 8.667, 9.716], [-4.361, 4.26, 9.971], [-0.006, 8.692, 9.956], [0.037, 4.24, 9.999], [0.024, 0.048, 9.977], [-4.178, 6.552, 11.243], [-4.506, 10.746, 11.318], [0.038, 6.487, 11.389], [-0.368, 10.786, 11.587], [0.406, 2.119, 11.625], [-2.116, 6.508, 12.575], [2.116, 6.515, 12.737], [-2.56, 10.673, 12.775], [-6.03, 6.663, 12.853], [-3.569, 2.296, 13.807], [-0.852, 2.154, 13.756], [-2.365, 8.509, 14.03], [-2.269, 4.493, 13.928], [2.092, 8.645, 14.064], [-6.27, 8.729, 14.264], [-4.775, 4.984, 14.556], [-2.789, 12.295, 14.669], [1.327, 6.427, 15.565], [-0.236, 8.787, 15.262], [-7.727, 5.916, 15.782], [-0.12, 4.073, 15.36], [-4.143, 8.692, 15.824], [-2.266, 5.61, 16.265], [-5.084, 2.717, 16.008], [3.637, 7.552, 15.919], [-1.37, 1.022, 17.23], [-3.882, 4.13, 17.588], [-6.442, 7.802, 16.967], [-0.5, 7.012, 17.336], [-3.047, 10.572, 17.071], [-1.372, 3.539, 17.686], [-4.17, 6.803, 17.803], [1.783, 5.836, 18.122], [-0.735, 9.511, 17.925], [-7.701, 4.386, 18.094], [0.349, 3.914, 19.365], [-2.278, 7.546, 19.249], [-4.767, 10.992, 19.115], [-3.002, 1.533, 19.14], [-5.592, 4.93, 19.284], [0.06, 6.433, 20.031], [-2.462, 10.027, 20.006], [-0.82, 0.47, 20.05], [-3.358, 3.82, 20.186], [-5.989, 7.285, 19.991], [0.364, 2.196, 21.378], [-2.262, 5.761, 21.176], [-4.822, 9.181, 21.046], [1.175, 8.328, 21.151], [-5.704, 3.206, 21.351], [-0.206, 4.561, 22.122], [-2.626, 8.18, 22.003], [3.501, 7.306, 21.919], [-3.417, 2.082, 22.141], [-6.12, 5.645, 22.403], [2.036, 5.221, 22.892], [-0.517, 8.707, 23.164], [-3.18, 12.181, 23.331], [-1.402, 2.509, 23.563], [-3.845, 6.161, 23.275], [1.746, 7.712, 23.818], [-5.103, 2.517, 24.18], [0.642, 1.507, 24.675], [-1.824, 5.03, 24.192], [-4.556, 8.53, 23.87]]}}], "notes_on_the_results": {"notes": ["in cells 1, 2 and 3 the two interfaces together are rich in the semiconductor's anions, as the search could choose among a face's endings and add atoms; a real contact with fewer to draw on could have another barrier", "at electron barriers under 0.11 eV the Fermi level is inside r²SCAN's own conduction band, whose electrons may hold the barrier up", "the search could add or remove atoms at the chemical potentials given, as if from a reservoir, and the interface energy includes what that gained; had the two crystals been their only source, with pure elements left over, the same cells would give 0.59 J/m², or less if those elements reacted in turn"]}, "run_times": ["structure search with the learned potential PET-MAD, 3 runs (56 to 166 atoms): 381 to 1,055 s each on 16 vCPUs (AMD EPYC).", "r²SCAN relaxation in our DFT code, 2 runs (56 to 63 atoms): 56 to 101 s each on 16 vCPUs (AMD EPYC).", "r²SCAN single point in our DFT code (56 atoms): 144 s on 16 vCPUs (Intel Xeon).", "r²SCAN single point in our DFT code (63 atoms): 67 s on 16 vCPUs (AMD EPYC).", "r²SCAN relaxation in our DFT code (166 atoms): 150 s on 60 vCPUs (AMD EPYC).", "r²SCAN single point in our DFT code (166 atoms): 166 s on 60 vCPUs (AMD EPYC)."]}